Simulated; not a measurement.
{"formula": "Tl2PuBr6", "space_group": "P2_1/c", "property": "orbital make-up of the electronic states", "method": {"name": "r²SCAN+U (U = 1 eV on Pu), with Löwdin's projections of the states", "program": "dft", "known_error": "We haven't tested it with a U on an f shell, and without a U another choice of orbitals often changes a share by 10 to 60% of itself, and typically moves a centre by 0.1 eV, or by 0.3 for an early metal's d and 0.7 for a metal's p."}, "notes": ["The DFT code projects the states on free atoms' orbitals, made orthogonal by Löwdin's method, and our own script averages over energy, so counts and shares are approximate.", "A shell's centre is the mean energy of the middle 80% of its filled states, over all its element's atoms, and its marks are the means around their 10% and 90% points. Its count includes its share of the bonds, so a formally empty shell has one too.", "Energies are from the valence-band top, and states are counted down to −12 eV, or −17 for Tl 6s, Tl 6p, Pu 6d and Br 4p. A shell may have gaps between its marks, so its centre is a mean and needn't be a level. Weight in a distant band can pull a mark far out, and the centre too.", "The U lowers the filled states of the shell that it acts on and raises the empty ones, so these figures depend on its size.", "In reality the 5f states of Pu are much changed by spin–orbit coupling and by correlation, which are left out, so their figures are only a rough guide.", "The shares of the highest filled and the lowest empty state are means over any states that are degenerate with them. Those within 0.3 eV can differ, since a flatter band nearby can outweigh that state.", "The rest of the states lies in shells that aren't named, such as most elements' outer s, or in no orbital, as between the atoms. Most metals' empty p shells aren't projected on, so their neighbours' counts and shares take in part of that weight.", "The d shell of Pu is wide enough to take in part of the neighbours' states, so its weight in the filled states can be too high.", "These states are calculated without spin–orbit coupling, which would split Br 4p and Tl 6p.", "The remaining notes are on the crystal's structure and ground state.", "r²SCAN+U can choose the wrong magnetic order, or give one to a crystal that really has none."], "caution": "The crystal's structure or ground state is in some doubt; see the notes after the results.", "structure": {"cell": {"a": 7.383, "b": 8.435, "c": 12.626, "beta": 123.66}, "sites": [["Tl", "4e", 0.2768, 0.0901, 0.7475], ["Pu", "2a", 0, 0, 0], ["Br", "4e", 0.16, 0.0293, 0.2553], ["Br", "4e", 0.2165, 0.7149, 0.0432], ["Br", "4e", 0.355, 0.1752, 0.0463]], "relaxed_in": "r²SCAN+U (U = 1 eV on Pu)", "starting_structure": "a calculated one from the Alexandria database"}, "values": {"filled_shells": {"Tl 6s": {"electrons_per_atom": 2.0, "centre_eV": -3.13, "lower_mark_eV": -4.2, "upper_mark_eV": -0.4}, "Tl 6p": {"electrons_per_atom": 0.7, "centre_eV": null, "lower_mark_eV": null, "upper_mark_eV": -0.9}, "Pu 6d": {"electrons_per_atom": 2.3, "centre_eV": null, "lower_mark_eV": null, "upper_mark_eV": -1.4}, "Pu 5f": {"electrons_per_atom": 4.9, "centre_eV": -1.86, "lower_mark_eV": -2.4, "upper_mark_eV": -0.6}, "Br 4p": {"electrons_per_atom": 5.2, "centre_eV": -1.39, "lower_mark_eV": -2.6, "upper_mark_eV": -0.5}}, "shares_within_0.3_eV_of_the_valence_band_top_percent": {"Br 4p": 72, "Tl 6s": 17, "Pu 5f": 9, "Pu 6d": 1, "Tl 6p": 1, "the rest": 1}, "shares_within_0.3_eV_of_the_conduction_band_bottom_percent": {"Pu 5f": 81, "Br 4p": 18, "the rest": 1}, "shares_of_the_highest_filled_state_percent": {"Br 4p": 70, "Tl 6s": 17, "Pu 5f": 11, "the rest": 1}, "shares_of_the_lowest_empty_state_percent": {"Pu 5f": 89, "Br 4p": 10, "the rest": 1}, "other_spins_edge_below_the_valence_band_top_eV": 0.14, "other_spins_edge_above_the_conduction_band_bottom_eV": 1.21, "top_and_bottom_have_opposite_spins": false}, "ground_state": {"method": "r²SCAN+U", "program": "dft", "energy_above_hull_meV_per_atom": 7, "magnetic_order": "ferromagnetic"}, "notes_on_the_results": {"notes": ["Part of Tl 6p lies far down, among the s bands, which pull its lower mark down to −13.6 eV, and can pull its centre too, which comes out at −3.52 eV, so neither is given as a value.", "Part of Pu 6d lies far down, among the s bands, which pull its lower mark down to −13.7 eV, and can pull its centre too, which comes out at −4.29 eV, so neither is given as a value.", "The remaining notes are on the crystal's structure and ground state.", "The ground state's moments on plutonium are the spins alone, without the orbital moments that spin–orbit coupling brings. The real moments on plutonium, and their order, may be quite different, or they may vanish.", "The spins lie 7.4 Å or more apart and hardly couple, so they would be paramagnetic at all but the lowest temperatures.", "The electrons with a U may settle in several states, and this is the lowest that a search found in this cell."]}, "run_times": {"this_property": ["r²SCAN+U single point with density of states (18 atoms, 36 k-points, 336-point k-mesh for the density of states, spin-polarised): 3.2 min on 16 vCPUs (Intel Xeon)."]}}